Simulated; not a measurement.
{"formula": "Cs3InP2", "space_group": "P-1", "property": "electric field gradients and quadrupole couplings", "method": {"name": "r²SCAN+rVV10", "program": "dft", "known_error": "In our tests on 74 crystals, 83 quadrupole couplings of various elements lay typically 10% from the measured ones, and within 25% four times in five, though small ones can be far off."}, "notes": ["The gradients are for atoms at rest. Vzz is the tensor's principal value of largest size. A coupling is the size of eQVzz/h, for the isotope's tabulated quadrupole moment Q (Stone, IAEA, INDC(NDS)-0833, 2021). A site's number counts its element's sites in the structure's order.", "Spin–orbit coupling is left out, which can move the gradients at and beside In. In our tests it moved some heavy elements' by next to nothing, and Bi's in Bi₂Se₃ by over half."], "caution": "Some of these results are doubtful; see the notes after them.", "values": {"sites": {"Cs1": {"Vzz_1e21_V_per_m2": 9.6, "asymmetry": 0.27, "isotope": "133Cs", "quadrupole_coupling_size_MHz": 0.796, "highest_NQR_line_MHz": 0.169}, "Cs2": {"Vzz_1e21_V_per_m2": -8.82, "asymmetry": 0.48, "isotope": "133Cs", "quadrupole_coupling_size_MHz": 0.732, "highest_NQR_line_MHz": 0.153}, "Cs3": {"Vzz_1e21_V_per_m2": -11.3, "asymmetry": 0.88, "isotope": "133Cs", "quadrupole_coupling_size_MHz": 0.935, "highest_NQR_line_MHz": 0.184}, "Cs4": {"Vzz_1e21_V_per_m2": -11.1, "asymmetry": 0.89, "isotope": "133Cs", "quadrupole_coupling_size_MHz": 0.917, "highest_NQR_line_MHz": 0.18}, "Cs5": {"Vzz_1e21_V_per_m2": 7.91, "asymmetry": 0.76, "isotope": "133Cs", "quadrupole_coupling_size_MHz": 0.656, "highest_NQR_line_MHz": 0.132}, "Cs6": {"Vzz_1e21_V_per_m2": 5.96, "asymmetry": 0.92, "isotope": "133Cs", "quadrupole_coupling_size_MHz": 0.494, "highest_NQR_line_MHz": 0.096}, "Cs7": {"Vzz_1e21_V_per_m2": 7.38, "asymmetry": 0.27, "isotope": "133Cs", "quadrupole_coupling_size_MHz": 0.612, "highest_NQR_line_MHz": 0.13}, "Cs8": {"Vzz_1e21_V_per_m2": -8.13, "asymmetry": 0.65, "isotope": "133Cs", "quadrupole_coupling_size_MHz": 0.675, "highest_NQR_line_MHz": 0.138}, "Cs9": {"Vzz_1e21_V_per_m2": 9.94, "asymmetry": 0.55, "isotope": "133Cs", "quadrupole_coupling_size_MHz": 0.824, "highest_NQR_line_MHz": 0.171}, "Cs10": {"Vzz_1e21_V_per_m2": 7.61, "asymmetry": 0.31, "isotope": "133Cs", "quadrupole_coupling_size_MHz": 0.632, "highest_NQR_line_MHz": 0.134}, "Cs11": {"Vzz_1e21_V_per_m2": 12.3, "asymmetry": 0.78, "isotope": "133Cs", "quadrupole_coupling_size_MHz": 1.02, "highest_NQR_line_MHz": 0.204}, "Cs12": {"Vzz_1e21_V_per_m2": -11.6, "asymmetry": 0.32, "isotope": "133Cs", "quadrupole_coupling_size_MHz": 0.958, "highest_NQR_line_MHz": 0.203}, "In1": {"Vzz_1e21_V_per_m2": 26.6, "asymmetry": 0.53, "Vzz_axis": "at 89° to its shortest bond (to P)", "isotope": "115In", "quadrupole_coupling_size_MHz": 496, "highest_NQR_line_MHz": 80.8}, "In2": {"Vzz_1e21_V_per_m2": -1.91, "asymmetry": 0.13, "Vzz_axis": "at 29° to its shortest bond (to P)", "isotope": "115In", "quadrupole_coupling_size_MHz": 35.6, "highest_NQR_line_MHz": 5.93}, "In3": {"Vzz_1e21_V_per_m2": 27.2, "asymmetry": 0.51, "Vzz_axis": "at 89° to its shortest bond (to P)", "isotope": "115In", "quadrupole_coupling_size_MHz": 508, "highest_NQR_line_MHz": 82.9}, "In4": {"Vzz_1e21_V_per_m2": 2.38, "asymmetry": 0.9, "Vzz_axis": "at 62° to its shortest bond (to P)", "isotope": "115In", "quadrupole_coupling_size_MHz": 44.4, "highest_NQR_line_MHz": 6.9}, "P1": {"Vzz_1e21_V_per_m2": -3.76, "asymmetry": 0.6}, "P2": {"Vzz_1e21_V_per_m2": -5.35, "asymmetry": 0.69}, "P3": {"Vzz_1e21_V_per_m2": -6.78, "asymmetry": 0.8}, "P4": {"Vzz_1e21_V_per_m2": -6.01, "asymmetry": 0.16}, "P5": {"Vzz_1e21_V_per_m2": -6.53, "asymmetry": 0.37}, "P6": {"Vzz_1e21_V_per_m2": -6.67, "asymmetry": 0.9}, "P7": {"Vzz_1e21_V_per_m2": -6.09, "asymmetry": 0.28}, "P8": {"Vzz_1e21_V_per_m2": -3.06, "asymmetry": 0.97}}}, "structure": {"cell": {"a": 9.591, "b": 12.799, "c": 15.792, "alpha": 81.33, "beta": 81.81, "gamma": 70.79}, "sites": [["Cs", "2i", 0.0179, 0.1354, 0.4597], ["Cs", "2i", 0.0368, 0.1495, 0.9099], ["Cs", "2i", 0.0816, 0.5172, 0.1914], ["Cs", "2i", 0.1, 0.168, 0.1848], ["Cs", "2i", 0.2404, 0.2758, 0.6441], ["Cs", "2i", 0.2532, 0.8331, 0.265], ["Cs", "2i", 0.2674, 0.8165, 0.885], ["Cs", "2i", 0.2892, 0.5449, 0.7551], ["Cs", "2i", 0.3531, 0.2649, 0.3257], ["Cs", "2i", 0.3878, 0.6662, 0.5178], ["Cs", "2i", 0.4256, 0.5996, 0.0852], ["Cs", "2i", 0.4584, 0.0156, 0.7985], ["In", "2i", 0.1385, 0.5257, 0.4375], ["In", "2i", 0.1679, 0.3958, 0.9874], ["In", "2i", 0.3621, 0.9891, 0.5734], ["In", "2i", 0.4199, 0.1459, 0.9906], ["P", "2i", 0.037, 0.5797, 0.588], ["P", "2i", 0.103, 0.613, 0.9618], ["P", "2i", 0.1523, 0.9892, 0.6806], ["P", "2i", 0.3061, 0.2837, 0.8573], ["P", "2i", 0.3041, 0.9788, 0.0396], ["P", "2i", 0.3499, 0.5448, 0.3398], ["P", "2i", 0.3643, 0.2956, 0.0994], ["P", "2i", 0.4053, 0.9521, 0.417]], "relaxed_in": "r²SCAN+rVV10", "starting_structure": "a calculated one from the Materials Project"}, "ground_state": {"method": "r²SCAN+rVV10", "program": "dft", "energy_above_hull_meV_per_atom": 0, "magnetic_order": "none"}, "notes_on_the_results": {"notes": ["By Löwdin's projections, In1's p orbital along the axis of Vzz holds 0.52 electrons, and the two across it 0.63 each on average; In3's p orbital along the axis of Vzz holds 0.53 electrons, and the two across it 0.63 each on average; In4's p orbital along the axis of Vzz holds 0.58 electrons, and the two across it 0.58 each on average. These counts move charge from anions to cations, so they compare only between sites with like neighbours, and to about 0.03 electron. In our tests an imbalance of under 0.2 electron followed the gradient poorly.", "Where the asymmetry is near 1, Vzz's sign and axis say little.", "The remaining notes are on the crystal's structure and ground state.", "At its size, the gap in r²SCAN+rVV10 is typically 20 to 40% too narrow, by our tests, and can be under half the real one."]}, "run_times": {"this_property": ["r²SCAN+rVV10 single point with electric field gradients (48 atoms, 24 k-points): 72 s on 16 vCPUs (AMD EPYC).", "r²SCAN+rVV10 single point (48 atoms, 24 k-points): 2.5 min on 16 vCPUs (AMD EPYC).", "Together these used 59 vCPU-minutes."]}}